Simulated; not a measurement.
{"series": "H₂ through sheets with a divacancy", "what_changes": "the sheet", "about": "These values are gathered from the members' own records, and the series may have further members that aren't given here. A pair of members is compared in the methods that have both. The methods disagree on it if two put it in opposite orders, each by more than any stated margin, and it's otherwise too close to tell if one is within that margin. Signs are counted likewise. A percentage is null where the mean size is within the margin. Agreement between methods doesn't show that they're right.", "quantities": [{"quantity": "the lowest unbonded minimum that was found at the opening before any hump of the way through, from above, over the free gas and the empty sheet (negative where it binds), in eV", "methods_and_checks": ["Plane-wave PAW DFT in VASP 6.6.1, on a neutral, free-standing sheet. r²SCAN+rVV10 (in TaS₂ and NbS₂, rev-vdW-DF2) relaxed the minima and paths, which the learned potential PET-MAD-S 1.6 proposed, and the other functionals are single points at its structures. Energies are static, with no zero-point terms. This kind missed four of its five marks against measurements, in r²SCAN+rVV10, one of them only for want of two rates. The barriers out of bilayer silica's cage for Ar, Kr and Xe are 1% under, 11% over and 22% over those that we infer from release temperatures on Ru (Zhong et al., Adv. Funct. Mater. 29, 1806583), so their rise from Ar to Xe is 57% too steep. Ten wells on graphene are 19% deeper in all than values scaled from graphite's, and neon's twice as deep. Three wells' heights are within 4%. Of twelve measured limits on rates through perfect sheets, ten are met, and for two we have no rate. We found no measured barrier for a known vacancy, boundary or hole, so those are unchecked. The search can miss a lower path or minimum. Eight random cases were searched again, harder and from another seed: seven gave the same within 2 meV, and one a top 16% higher. In cells 1.8 times as large, three cases on graphene and h-BN had tops and wells within 7%. The other functionals are at the main one's lattice constant, so part of their spread is strain. In graphene and h-BN, RPBE gains about 0.8 eV for each Å by which the sheet's bonds lengthen in all, which can be most of a low barrier, and rev-vdW-DF2 a third of that. On the chalcogenides that turns the relaxations' noise into up to 0.01 eV, or all of helium's well. "], "members": [{"member": "graphene", "r²SCAN+rVV10": -0.051, "HSE06+D3(BJ)": -0.062, "rev-vdW-DF2": -0.056, "RPBE+D3(0)": -0.058}, {"member": "monolayer h-BN", "r²SCAN+rVV10": -0.058, "HSE06+D3(BJ)": -0.064, "rev-vdW-DF2": -0.059, "RPBE+D3(0)": -0.064}], "agreement": {"margin": 0.02, "all methods": {"on_each_member's_sign": {"agree": 2, "disagree": 0}, "on_each_pair's_order": {"agree": 0, "disagree": 0, "too_close_to_tell": 1}}, "HSE06+D3(BJ) against r²SCAN+rVV10": {"on_each_member's_sign": {"agree": 2, "disagree": 0}, "on_each_pair's_order": {"agree": 0, "disagree": 0, "too_close_to_tell": 1}, "mean_difference": -0.0085, "mean_absolute_difference_as_percent_of_the_mean_size": 15.6, "mean_absolute_difference_in_changes_between_members_as_percent_of_their_mean_size": null}, "rev-vdW-DF2 against r²SCAN+rVV10": {"on_each_member's_sign": {"agree": 2, "disagree": 0}, "on_each_pair's_order": {"agree": 0, "disagree": 0, "too_close_to_tell": 1}, "mean_difference": -0.003, "mean_absolute_difference_as_percent_of_the_mean_size": 5.5, "mean_absolute_difference_in_changes_between_members_as_percent_of_their_mean_size": null}, "RPBE+D3(0) against r²SCAN+rVV10": {"on_each_member's_sign": {"agree": 2, "disagree": 0}, "on_each_pair's_order": {"agree": 0, "disagree": 0, "too_close_to_tell": 1}, "mean_difference": -0.0065, "mean_absolute_difference_as_percent_of_the_mean_size": 11.9, "mean_absolute_difference_in_changes_between_members_as_percent_of_their_mean_size": null}}}]}